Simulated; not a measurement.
{"formula": "Ag4Au3Ge", "space_group": "Immm", "property": "optical response and colour of a metal", "method": {"name": "r²SCAN", "program": "dft", "known_error": "In our tests on 21 metals, its reflectance near 633 nm missed the measured one by 4 percentage points in the median, but by 19 to 28 in copper, TiN and AuAl₂, and in an earlier test by 38 in VN."}, "notes": ["The spectrum is that of independent particles, without local fields or spin–orbit coupling. The free electrons' damping isn't calculated, but taken as 0.1 eV. The transitions between bands are smeared by 0.1 eV, and their lifetimes, which would smooth peaks and dips, are left out.", "A reflectance is a flat surface's at normal incidence, and the colour is that of its mirror reflection in daylight. They and ε are means over polarisations. The film is free-standing and has that mean ε, and the sunlight is AM1.5G. The sphere is far smaller than the wavelength, and a value for a range is a mean over photon energy.", "r²SCAN puts the filled d bands of Ag and Au too high, so any transitions from them begin too low, in a true metal by some tenths of an eV.", "The lowest plasmon is taken as the first energy at which ε₁ rises through zero with an ε₂ under 2, or under 5 if that zero is sharp."], "structure": {"cell": {"a": 4.827, "b": 4.82, "c": 12.087}, "sites": [["Ag", "4i", 0, 0, 0.2491], ["Ag", "4j", 0.5, 0, 0.1236], ["Au", "2a", 0, 0, 0], ["Au", "4j", 0.5, 0, 0.3753], ["Ge", "2c", 0.5, 0.5, 0]], "relaxed_in": "r²SCAN", "starting_structure": "a calculated one from the Alexandria database"}, "values": {"unscreened_plasma_energy_of_free_electrons_eV": 6.66, "least_unscreened_plasma_energy_over_polarisations_eV": 5.79, "polarisation_of_plasmon_and_onset": "along a", "lowest_plasmon_eV": null, "interband_onset_eV": null, "reflectance_percent": {"450 nm": 55, "550 nm": 72, "633 nm": 76, "650 nm": 76}, "permittivity_at_633_nm": {"ε1": -17, "ε2": 14}, "interband_ε2": {"0.5 eV": 51, "0.75 eV": 43, "1 eV": 47, "1.25 eV": 33, "1.5 eV": 22, "2 eV": 13, "3 eV": 8.8, "5 eV": 4.9}, "plasmonic_quality_−ε1/ε2_at_633_nm": 1.2, "colour_CIELAB": {"L*": 88, "a*": -1, "b*": 13, "C*": 13}, "sunlight_absorbed_by_an_opaque_piece_percent": 26, "daylight_through_a_10_nm_film_percent": 33, "width_of_hyperbolic_range_eV": 0.0, "absorption_of_a_small_sphere_in_water_um2_per_um3": {"400 to 700 nm": 22, "700 to 1350 nm": 3.0}, "mean_interband_ε2_from_800_to_2500_nm": 39}, "ground_state": {"method": "r²SCAN", "program": "dft", "energy_above_hull_meV_per_atom": 115, "magnetic_order": "none"}, "notes_on_the_results": {"notes": ["The free electrons' plasma energy is 6.66 eV (7.1 along a, 7.0 along b and 5.8 along c). The plasmon is given for light polarised along a, where the crystal conducts best. That polarisation's ε₁ first rises through zero at 8.07 eV, but with an ε₂ of 2.6 that is too damped to count as a plasmon. With such a loss a zero counts only if its width is under a fifth of its energy, and this one's width is 7.76 eV. That polarisation has no plasmon up to 23 eV.", "For light polarised along a, the ε₂ of the transitions between bands is already over 1 at 0.3 eV, the lowest energy that is looked at, so no onset is given.", "At 633 nm, depending on the polarisation, it reflects 81% along a, 75% along b and 73% along c, a contrast of 8 points.", "The absorption of a small sphere of it in water has no strong, clear peak between 0.5 and 5 eV, but rises to 88 μm² per μm³ by 5 eV. The sphere's plasmon needs ε₁ near −3.5 and a small ε₂.", "From 7.85 eV to 8 eV, the highest that is looked at, ε₁ is negative for one polarisation and positive for another. But to count as hyperbolic it has to be larger in size than ε₂ in both, and no such range is 0.05 eV wide. Within that stretch it comes nearest at 7.89 eV, where ε is −0.06 + 2.7i along a, 0.06 + 2.6i along b and −0.04 + 3.1i along c."]}, "run_times": {"this_property": ["r²SCAN single point with independent-particle optics (8 atoms, 480 k-points, 240-point k-mesh for the optics, 118 bands, k·p interpolation between the k-points): 95 s on 4 vCPUs (Intel Xeon)."]}}